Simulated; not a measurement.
{"formula": "Y2S3", "space_group": "P2_1/m", "property": "relaxed structure and ground state", "method": {"name": "rev-vdW-DF2", "program": "VASP 6.6.1", "in_general": "The crystal is relaxed with density functional theory in VASP, a plane-wave PAW code, using rev-vdW-DF2, a nonlocal van der Waals functional, with spin. DFT starts from a learned potential's guess (PET-MAD or PET-OMat) where that lies near the starting structure, and from the starting structure too where the guess goes far. A few collinear magnetic orders are tried wherever a moment survives, and the relaxation keeps the starting symmetry unless such an order lowers it. All this is at 0 K, for perfectly ordered crystals, without zero-point energy, spin–orbit coupling or a Hubbard U. VASP gives the energies, forces and stresses, and our own optimiser moves the atoms and the cell, with the stress corrected for the finite cutoff."}, "values": {"volume_Å3_per_atom": 23.52, "density_g_per_cm3": 3.87, "formation_energy_eV_per_atom": -2.22, "band_gap_eV": 1.42, "least_direct_gap_eV": 1.42, "magnetic_order": "none"}, "structure": {"cell": {"a": 10.157, "b": 4.003, "c": 17.552, "beta": 98.63}, "sites": [["Y", "2e", 0.0139, 0.25, 0.1015], ["Y", "2e", 0.3101, 0.25, 0.4794], ["Y", "2e", 0.3119, 0.25, 0.7803], ["Y", "2e", 0.3751, 0.25, 0.07], ["Y", "2e", 0.6687, 0.25, 0.7186], ["Y", "2e", 0.9508, 0.25, 0.3846], ["S", "2e", 0.1331, 0.25, 0.968], ["S", "2e", 0.1803, 0.25, 0.3172], ["S", "2e", 0.2331, 0.25, 0.6272], ["S", "2e", 0.4471, 0.25, 0.9251], ["S", "2e", 0.4939, 0.25, 0.232], ["S", "2e", 0.5479, 0.25, 0.5758], ["S", "2e", 0.7888, 0.25, 0.8695], ["S", "2e", 0.8639, 0.25, 0.2185], ["S", "2e", 0.8855, 0.25, 0.5333]], "relaxed_in": "rev-vdW-DF2", "starting_structure": "a measured one from the Crystallography Open Database", "before_relaxation": {"space_group": "P2_1/m", "cell": {"a": 10.174, "b": 4.011, "c": 17.523, "beta": 98.6}, "sites": [["Y", "2e", 0.0132, 0.25, 0.102], ["Y", "2e", 0.3111, 0.25, 0.4797], ["Y", "2e", 0.3131, 0.25, 0.7798], ["Y", "2e", 0.375, 0.25, 0.0699], ["Y", "2e", 0.6711, 0.25, 0.719], ["Y", "2e", 0.9507, 0.25, 0.3847], ["S", "2e", 0.1337, 0.25, 0.9683], ["S", "2e", 0.1794, 0.25, 0.3155], ["S", "2e", 0.2326, 0.25, 0.6269], ["S", "2e", 0.4486, 0.25, 0.9243], ["S", "2e", 0.4923, 0.25, 0.232], ["S", "2e", 0.5495, 0.25, 0.5758], ["S", "2e", 0.7891, 0.25, 0.8698], ["S", "2e", 0.8629, 0.25, 0.2183], ["S", "2e", 0.8847, 0.25, 0.5333]]}}, "measured": ["Measured at 293 K: a = 10.174 Å, b = 4.011 Å, c = 17.523 Å and β = 98.60° (European Journal of Solid State and Inorganic Chemistry 29, 1015, 1992; COD 4030479). The relaxed volume is 0.2% smaller. In the measured cell, the relaxed fractional coordinates put every atom within 0.03 Å of its measured place."], "notes_on_the_results": {"notes": ["Relaxed Y₂S₃: space group P2_1/m, 30 atoms in the primitive cell, 23.52 Å³ per atom, 3.87 g/cm³", "Neighbours: Y1 and Y3 have 6 S at 2.68 to 2.84 Å [YS₆ octahedron, angles 76 to 109°]. Y2, Y4 and Y6 have 7 S at 2.69 to 2.95 Å. Y5 has 6 S at 2.62 to 2.81 Å [YS₆ octahedron, angles 84 to 98°]. S1, S2, S3 and S8 have 4 Y at 2.65 to 2.95 Å. S4 and S6 have 4 Y at 2.62 to 2.75 Å. S5 and S7 have 5 Y at 2.74 to 2.92 Å. S9 has 5 Y (1 at 2.79, 2 at 2.81 and 2 at 2.85 Å). The shortest Y–Y distance is 3.78 Å.", "Formation energy: −2.220 eV per atom, from hcp Y (space group P6_3/mmc) and orthorhombic S₈ (space group Fddd).", "Magnetism: no moments survive from a start with parallel spins.", "Band gap (rev-vdW-DF2): 1.42 eV, direct, at Γ."]}, "run_times": {"this_calculation": ["VASP, rev-vdW-DF2 single point, 2 runs (30 atoms): 6.1 min (8 k-points, spin-polarised, light settings) and 7.3 min (30 k-points) on 32 vCPUs (AMD EPYC).", "The learned potential PET-OMat, finite-difference Hessian to precondition DFT's relaxation, 2 runs (30 atoms): 16 to 17 s each on 4 vCPUs (AMD EPYC).", "VASP, rev-vdW-DF2 relaxation, unconverged (30 atoms, 8 k-points, 26 steps): 48 min on 32 vCPUs (AMD EPYC).", "VASP, rev-vdW-DF2 relaxation (30 atoms, 8 k-points, 17 steps): 28 min on 32 vCPUs (AMD EPYC).", "VASP, rev-vdW-DF2 single point with band energies (30 atoms, 16 k-points, bands at 57 k-points): 15 min on 32 vCPUs (Intel Xeon).", "Together these used 56 vCPU-hours."]}}